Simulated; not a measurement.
{"series": "The ions of Mo(EtCp)(CO)ₙ(NO), in the gas", "what_changes": "the number of CO ligands, n", "about": "These values are gathered from the members' own records, and the series may have further members that aren't given here. A pair of members is compared in the methods that have both. The methods disagree on it if two put it in opposite orders, each by more than any stated margin, and it's otherwise too close to tell if one is within that margin. Signs are counted likewise. A percentage is null where the mean size is within the margin. Agreement between methods doesn't show that they're right.", "quantities": [{"quantity": "the vertical ionisation energy, in eV", "methods_and_checks": ["Single points in PySCF, in a triple-zeta basis with diffuse functions (quadruple zeta for CCSD(T)), on ωB97X-D3(BJ) structures, with a shared spin–orbit shift and, unless the value is vertical, zero-point energy. A member may never have been made. The check that follows covers only the members that are marked as within it. On 24 measured vertical ionisation energies of transition metals' compounds (d⁰ and d¹⁰ halides and oxides, metallocenes and two carbonyls), ωB97M-V is off by a mean of 0.22 eV (2.3%), which passes the limit of 5% that was set beforehand, as do its trends."], "members": [{"member": "Mo(EtCp)(NO)", "note": "The methods disagree on the spin of Mo(EtCp)(NO): the singlet is lower in B2GP-PLYP-D3(BJ), by up to 0.86 eV. The relaxed Mo(EtCp)(NO) is taken as the triplet in every method. In ωB97M-V, Mo(EtCp)(NO)⁺ at the neutral's structure is a mixture of spins (⟨S²⟩ is 1.38, against 0.75 for a pure doublet), and no energy is corrected for that. Its own record has more doubts.", "ωB97M-V": 6.45, "PBE0-D3(BJ)": 6.44, "r²SCAN-D4": 6.42, "B2GP-PLYP-D3(BJ)": 6.41}, {"member": "Mo(EtCp)(CO)(NO)", "note": "The double hybrid lies 0.90 eV outside the other functionals' range for this value. Either side may be wrong, as where one determinant describes a species badly. In the reference determinant of B2GP-PLYP-D3(BJ), Mo(EtCp)(CO)(NO)⁺ at the neutral's structure is a mixture of spins (⟨S²⟩ is 1.54, against 0.75 for a pure doublet), which makes B2GP-PLYP-D3(BJ) less sure.", "ωB97M-V": 7.07, "PBE0-D3(BJ)": 7.05, "r²SCAN-D4": 7.04, "B2GP-PLYP-D3(BJ)": 7.97}, {"member": "Mo(EtCp)(CO)2(NO)", "note": "The double hybrid lies 0.69 eV outside the other functionals' range for this value. Either side may be wrong, as where one determinant describes a species badly. In the reference determinant of B2GP-PLYP-D3(BJ), Mo(EtCp)(CO)2(NO)⁺ at the neutral's structure is a mixture of spins (⟨S²⟩ is 1.23, against 0.75 for a pure doublet), which makes B2GP-PLYP-D3(BJ) less sure.", "ωB97M-V": 7.63, "PBE0-D3(BJ)": 7.71, "r²SCAN-D4": 7.73, "B2GP-PLYP-D3(BJ)": 8.41}], "agreement": {"margin": 0.05, "all methods": {"on_each_member's_sign": {"agree": 3, "disagree": 0}, "on_each_pair's_order": {"agree": 3, "disagree": 0}}, "PBE0-D3(BJ) against ωB97M-V": {"on_each_member's_sign": {"agree": 3, "disagree": 0}, "on_each_pair's_order": {"agree": 3, "disagree": 0}, "mean_difference": 0.0167, "mean_absolute_difference_as_percent_of_the_mean_size": 0.5, "mean_absolute_difference_in_changes_between_members_as_percent_of_their_mean_size": 8.5}, "r²SCAN-D4 against ωB97M-V": {"on_each_member's_sign": {"agree": 3, "disagree": 0}, "on_each_pair's_order": {"agree": 3, "disagree": 0}, "mean_difference": 0.0133, "mean_absolute_difference_as_percent_of_the_mean_size": 0.8, "mean_absolute_difference_in_changes_between_members_as_percent_of_their_mean_size": 11.0}, "B2GP-PLYP-D3(BJ) against ωB97M-V": {"on_each_member's_sign": {"agree": 3, "disagree": 0}, "on_each_pair's_order": {"agree": 3, "disagree": 0}, "mean_difference": 0.547, "mean_absolute_difference_as_percent_of_the_mean_size": 8.1, "mean_absolute_difference_in_changes_between_members_as_percent_of_their_mean_size": 79.7}}}, {"quantity": "the adiabatic ionisation energy, in eV", "methods_and_checks": ["Single points in PySCF, in a triple-zeta basis with diffuse functions (quadruple zeta for CCSD(T)), on ωB97X-D3(BJ) structures, with a shared spin–orbit shift and, unless the value is vertical, zero-point energy. A member may never have been made. Each ion has the lowest form that any start reached. Other isomers weren't searched for, and may lie lower. The check that follows covers only the members that are marked as within it. On 23 measured adiabatic ionisation energies of transition metals' compounds (small oxides, carbonyls, Cp compounds and three monofluorides), ωB97M-V is off by a mean of 0.22 eV (2.9%), which passes the limit of 5% that was set beforehand, as do its trends."], "members": [{"member": "Mo(EtCp)(NO)", "note": "The methods disagree on the spin of Mo(EtCp)(NO): the singlet is lower in B2GP-PLYP-D3(BJ), by up to 0.86 eV. The relaxed Mo(EtCp)(NO) is taken as the triplet in every method. In the reference determinant of B2GP-PLYP-D3(BJ), Mo(EtCp)(NO) is a mixture of spins (⟨S²⟩ is 2.83, against 2.00 for a pure triplet), which makes B2GP-PLYP-D3(BJ) less sure. Its own record has more doubts.", "ωB97M-V": 6.19, "PBE0-D3(BJ)": 6.17, "r²SCAN-D4": 6.14, "B2GP-PLYP-D3(BJ)": 6.15}, {"member": "Mo(EtCp)(CO)(NO)", "note": "The double hybrid lies 0.85 eV outside the other functionals' range for this value. Either side may be wrong, as where one determinant describes a species badly. In the reference determinant of B2GP-PLYP-D3(BJ), Mo(EtCp)(CO)(NO)⁺ is a mixture of spins (⟨S²⟩ is 1.45, against 0.75 for a pure doublet), which makes B2GP-PLYP-D3(BJ) less sure.", "ωB97M-V": 6.64, "PBE0-D3(BJ)": 6.72, "r²SCAN-D4": 6.77, "B2GP-PLYP-D3(BJ)": 7.62}, {"member": "Mo(EtCp)(CO)2(NO)", "note": "The double hybrid lies 0.70 eV outside the other functionals' range for this value. Either side may be wrong, as where one determinant describes a species badly. In the reference determinant of B2GP-PLYP-D3(BJ), Mo(EtCp)(CO)2(NO)⁺ is a mixture of spins (⟨S²⟩ is 1.31, against 0.75 for a pure doublet), which makes B2GP-PLYP-D3(BJ) less sure.", "ωB97M-V": 7.27, "PBE0-D3(BJ)": 7.46, "r²SCAN-D4": 7.54, "B2GP-PLYP-D3(BJ)": 8.24}], "agreement": {"margin": 0.05, "all methods": {"on_each_member's_sign": {"agree": 3, "disagree": 0}, "on_each_pair's_order": {"agree": 3, "disagree": 0}}, "PBE0-D3(BJ) against ωB97M-V": {"on_each_member's_sign": {"agree": 3, "disagree": 0}, "on_each_pair's_order": {"agree": 3, "disagree": 0}, "mean_difference": 0.0833, "mean_absolute_difference_as_percent_of_the_mean_size": 1.4, "mean_absolute_difference_in_changes_between_members_as_percent_of_their_mean_size": 19.4}, "r²SCAN-D4 against ωB97M-V": {"on_each_member's_sign": {"agree": 3, "disagree": 0}, "on_each_pair's_order": {"agree": 3, "disagree": 0}, "mean_difference": 0.117, "mean_absolute_difference_as_percent_of_the_mean_size": 2.2, "mean_absolute_difference_in_changes_between_members_as_percent_of_their_mean_size": 29.6}, "B2GP-PLYP-D3(BJ) against ωB97M-V": {"on_each_member's_sign": {"agree": 3, "disagree": 0}, "on_each_pair's_order": {"agree": 3, "disagree": 0}, "mean_difference": 0.637, "mean_absolute_difference_as_percent_of_the_mean_size": 9.9, "mean_absolute_difference_in_changes_between_members_as_percent_of_their_mean_size": 94.4}}}, {"quantity": "the adiabatic electron affinity, in eV", "methods_and_checks": ["Single points in PySCF, in a triple-zeta basis with diffuse functions (quadruple zeta for CCSD(T)), on ωB97X-D3(BJ) structures, with a shared spin–orbit shift and, unless the value is vertical, zero-point energy. A member may never have been made. Each ion has the lowest form that any start reached. Other isomers weren't searched for, and may lie lower. The check that follows covers only the members that are marked as within it. On 36 measured adiabatic electron affinities of transition metals' compounds (mostly oxides and carbonyls, with only two halides), ωB97M-V is off by a mean of 0.20 eV (9.8%), which passes the limit of 12% that was set beforehand, as do its trends."], "members": [{"member": "Mo(EtCp)(NO)", "note": "The methods disagree on the spin of Mo(EtCp)(NO): the singlet is lower in B2GP-PLYP-D3(BJ), by up to 0.86 eV. The relaxed Mo(EtCp)(NO) is taken as the triplet in every method. In the reference determinant of B2GP-PLYP-D3(BJ), Mo(EtCp)(NO) is a mixture of spins (⟨S²⟩ is 2.83, against 2.00 for a pure triplet), which makes B2GP-PLYP-D3(BJ) less sure. Its own record has more doubts.", "ωB97M-V": 1.29, "PBE0-D3(BJ)": 1.24, "r²SCAN-D4": 1.31, "B2GP-PLYP-D3(BJ)": 1.4}, {"member": "Mo(EtCp)(CO)(NO)", "note": "In the reference determinant of B2GP-PLYP-D3(BJ), Mo(EtCp)(CO)(NO)⁻ is a mixture of spins (⟨S²⟩ is 1.13, against 0.75 for a pure doublet), which makes B2GP-PLYP-D3(BJ) less sure. ", "ωB97M-V": 1.45, "PBE0-D3(BJ)": 1.49, "r²SCAN-D4": 1.5, "B2GP-PLYP-D3(BJ)": 0.95}, {"member": "Mo(EtCp)(CO)2(NO)", "note": "In the reference determinant of B2GP-PLYP-D3(BJ), Mo(EtCp)(CO)2(NO)⁻ is a mixture of spins (⟨S²⟩ is 1.10, against 0.75 for a pure doublet), which makes B2GP-PLYP-D3(BJ) less sure.", "ωB97M-V": 0.83, "PBE0-D3(BJ)": 0.89, "r²SCAN-D4": 0.94, "B2GP-PLYP-D3(BJ)": 0.24}], "agreement": {"margin": 0.05, "all methods": {"on_each_member's_sign": {"agree": 3, "disagree": 0}, "on_each_pair's_order": {"agree": 2, "disagree": 1}}, "PBE0-D3(BJ) against ωB97M-V": {"on_each_member's_sign": {"agree": 3, "disagree": 0}, "on_each_pair's_order": {"agree": 3, "disagree": 0}, "mean_difference": 0.0167, "mean_absolute_difference_as_percent_of_the_mean_size": 4.2, "mean_absolute_difference_in_changes_between_members_as_percent_of_their_mean_size": 17.7}, "r²SCAN-D4 against ωB97M-V": {"on_each_member's_sign": {"agree": 3, "disagree": 0}, "on_each_pair's_order": {"agree": 3, "disagree": 0}, "mean_difference": 0.06, "mean_absolute_difference_as_percent_of_the_mean_size": 5.0, "mean_absolute_difference_in_changes_between_members_as_percent_of_their_mean_size": 14.5}, "B2GP-PLYP-D3(BJ) against ωB97M-V": {"on_each_member's_sign": {"agree": 3, "disagree": 0}, "on_each_pair's_order": {"agree": 2, "disagree": 1}, "mean_difference": -0.327, "mean_absolute_difference_as_percent_of_the_mean_size": 33.6, "mean_absolute_difference_in_changes_between_members_as_percent_of_their_mean_size": 112.9}}}, {"quantity": "the peak of the total cross section for ionisation by electrons, in Å²", "methods_and_checks": ["The binary-encounter-Bethe (BEB) model, on PySCF's Hartree–Fock orbitals with its threshold moved to DFT's ionisation energy, or on G₀W₀'s levels from ωB97X-D3(BJ). Both have core potentials beyond Ne. On 1 measured peak cross section of a transition metal's compound, BEB on Hartree–Fock's levels is off by 0.30 Å² (2.0%), but that is too few to judge."], "members": [{"member": "Mo(EtCp)(NO)", "note": "The methods disagree on the spin of Mo(EtCp)(NO): the singlet is lower in B2GP-PLYP-D3(BJ), by up to 0.86 eV. The relaxed Mo(EtCp)(NO) is taken as the triplet in every method. In the reference determinant of B2GP-PLYP-D3(BJ), Mo(EtCp)(NO) is a mixture of spins (⟨S²⟩ is 2.83, against 2.00 for a pure triplet), which makes B2GP-PLYP-D3(BJ) less sure.", "BEB on Hartree–Fock's levels": 23.2, "BEB on G₀W₀'s levels": 28.1}, {"member": "Mo(EtCp)(CO)(NO)", "BEB on Hartree–Fock's levels": 26.2, "BEB on G₀W₀'s levels": 30.4}, {"member": "Mo(EtCp)(CO)2(NO)", "BEB on Hartree–Fock's levels": 28.2, "BEB on G₀W₀'s levels": 32.5}], "agreement": {"BEB on G₀W₀'s levels against BEB on Hartree–Fock's levels": {"on_each_member's_sign": {"agree": 3, "disagree": 0}, "on_each_pair's_order": {"agree": 3, "disagree": 0}, "mean_difference": 4.47, "mean_absolute_difference_as_percent_of_the_mean_size": 17.3, "mean_absolute_difference_in_changes_between_members_as_percent_of_their_mean_size": 14.0}}}, {"quantity": "the mean static electronic polarisability, in Å³", "methods_and_checks": ["ωB97M-V without its VV10 term, in PySCF, with all electrons in x2c-TZVPPall and diffuse functions. The polarisability is the electronic part alone, from the dipole in small static fields. The check that follows covers only the members that are marked as within it. On 16 measured polarisabilities (of hydrides, halides, three metallocenes and OsO4), ωB97M-V is off by a mean of 0.31 Å³ (3.6%), which passes the limit of 6% that was set beforehand, as do its trends."], "members": [{"member": "Mo(EtCp)(NO)", "note": "The methods disagree on the spin of Mo(EtCp)(NO): the singlet is lower in B2GP-PLYP-D3(BJ), by up to 0.86 eV. The relaxed Mo(EtCp)(NO) is taken as the triplet in every method. In the reference determinant of B2GP-PLYP-D3(BJ), Mo(EtCp)(NO) is a mixture of spins (⟨S²⟩ is 2.83, against 2.00 for a pure triplet), which makes B2GP-PLYP-D3(BJ) less sure.", "ωB97M-V": 20.3}, {"member": "Mo(EtCp)(CO)(NO)", "ωB97M-V": 21.7}, {"member": "Mo(EtCp)(CO)2(NO)", "ωB97M-V": 24.0}]}]}